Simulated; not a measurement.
{"formula": "BaPdO(AsO4)", "space_group": "C2/c", "property": "a calculation that gave no result", "of": {"calculation": "magnetocrystalline anisotropy", "settings": {"functional": "r2SCAN", "self-consistent": false}}, "method": {"name": "magnetocrystalline anisotropy, for the crystal as relaxed in r²SCAN", "program": "dft"}, "notes": ["The remaining notes are on the crystal's structure and ground state.", "r²SCAN can choose the wrong magnetic order, or give one to a crystal that really has none."], "caution": "The crystal's structure or ground state is in some doubt; see the notes after the results.", "structure": {"cell": {"a": 7.563, "b": 9.65, "c": 6.957, "beta": 103.92}, "sites": [["Ba", "4e", 0, 0.357, 0.25], ["Pd", "4a", 0, 0, 0], ["As", "4e", 0, 0.7161, 0.25], ["O", "4e", 0, 0.0752, 0.25], ["O", "8f", 0.1215, 0.1802, 0.6257], ["O", "8f", 0.135, 0.3865, 0.9175]], "relaxed_in": "r²SCAN", "starting_structure": "a calculated one from the Alexandria database"}, "ground_state": {"method": "r²SCAN", "program": "dft", "energy_above_hull_meV_per_atom": 76, "magnetic_order": "antiferromagnetic"}, "notes_on_the_results": {"notes": ["The anisotropy is not settled, since second variation couldn't be solved, and self-consistent runs alone aren't made for an order of so low a symmetry. The finest k-mesh has 63 points, with a smearing of 0.05 eV.", "The remaining notes are on the crystal's structure and ground state.", "In r²SCAN, a gap as narrow as this crystal's is often half the real one, or less."]}, "run_times": {"this_calculation": ["r²SCAN single point with force-theorem magnetic anisotropy, stopped by an error (16 atoms, 63 k-points, spin-polarised): 48 s on 16 vCPUs (AMD EPYC).", "r²SCAN single point (16 atoms, 63 k-points, spin-polarised): 26 s on 16 vCPUs (AMD EPYC).", "pymatgen, Ewald sums of magnetic dipoles: 1 s on 4 vCPUs (AMD EPYC).", "Together these used 20 vCPU-minutes."]}}